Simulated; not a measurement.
{"material": "amorphous Al₂Ti₂O₇ on SiGe", "family": "amorphous insulators on silicon, germanium and other cubic channels", "design": {"channel": "SiGe", "host": "Al", "guest": "Ti", "share": 0.5, "nitrogen": 0}, "what": "one cell of amorphous Al₂Ti₂O₇", "formula": "Al20Ti20O70", "method": "Quenched from the melt with the learned potential PET-MAD, which also gave the vibrations, and relaxed with its cell in r²SCAN (our DFT code). The gap with vibrations is from one snapshot, so its difference from the gap at rest is noisy. A gap is at Γ. It passes over one filled level for every 20 anions, and up to as many empty ones that are spread over fewer than ten atoms. The optical permittivity is from r²SCAN in VASP.", "check_against_measurements": {"summary": "This method failed its check, against internal photoemission from one group on 12 channels and photoemission from seven groups on silicon. Between channels, a change in the insulator's conduction edge over the channel's valence edge was 0.68 eV off (root mean square), where 0.5 was allowed and predicting no change gives 0.70. A change of insulator was 0.69 eV off for electrons, against 0.64, and 0.87 for holes, against 0.92. Without silica, both were about twice as far off as predicting no change. Against internal photoemission, the conduction edges of insulators other than silica lay 0.5 eV too low on silicon, on average, and 0.5 eV too high on germanium. Barriers for holes were 0.7 eV too high on average, and Al₂O₃'s and HfO₂'s on silicon 0.9 to 2.3 eV too high. Nine of the alloy channels weren't compared, SiGe among them. The channel's gap, which the barrier for electrons subtracts, is unchecked, as are the density, the permittivity and the bonds.", "properties": {}}, "caveats": ["By our own rule, a cell is partly crystallised if its cations' strongest Bragg peak is over half a perfect crystal's. Glassy ones have 0.15 to 0.4 of it, and some lie between.", "The hybrid's gaps of these glasses can miss those of real films by about 2 eV either way. Silica's is 9.9 eV against a measured 8.9 (Afanas'ev and Stesmans, 2000)."], "quench_ps": 13.8, "partly_crystallised": false, "density_g_cm3": 3.192, "optical_permittivity_zz": 3.682, "gap_ev": {"r2scan": 3.487, "hse06": 4.737, "dielectric_dependent_pbe0": 5.729, "dielectric_dependent_pbe0_with_vibrations": 5.547}, "cations": {"Al": {"anions_around": 4.65, "median_bond_angstrom": 1.82}, "Ti": {"anions_around": 5.3, "median_bond_angstrom": 1.901}}, "largest_force_left_ev_angstrom": 0.045, "structure_from_learned_potential": {"lattice_angstrom": [[11.147, 0.0, 0.0], [0.0, 11.147, 0.0], [0.0, 0.0, 11.147]], "sites_fractional": [["O", 0.0424, 0.7639, 0.77], ["Ti", 0.7727, 0.9365, 0.1063], ["O", 0.5348, 0.0263, 0.2658], ["O", 0.4696, 0.6709, 0.8469], ["O", 0.2515, 0.7141, 0.8875], ["Ti", 0.684, 0.6677, 0.078], ["Ti", 0.0306, 0.0414, 0.0375], ["Ti", 0.5475, 0.8623, 0.2932], ["Ti", 0.3177, 0.3693, 0.0563], ["O", 0.8481, 0.9625, 0.4793], ["Al", 0.3449, 0.5747, 0.5529], ["O", 0.0967, 0.1248, 0.169], ["O", 0.1618, 0.3358, 0.0542], ["O", 0.9449, 0.5432, 0.917], ["O", 0.8226, 0.8752, 0.7131], ["O", 0.5122, 0.0942, 0.0188], ["Al", 0.9592, 0.5703, 0.0735], ["O", 0.5009, 0.6417, 0.5668], ["O", 0.0357, 0.3326, 0.6449], ["O", 0.0418, 0.6118, 0.209], ["Al", 0.3031, 0.8569, 0.1536], ["Al", 0.1253, 0.037, 0.5505], ["Al", 0.3142, 0.1895, 0.812], ["O", 0.7931, 0.3337, 0.5915], ["O", 0.7474, 0.0321, 0.9768], ["O", 0.1504, 0.8687, 0.2049], ["O", 0.3924, 0.494, 0.694], ["Al", 0.7607, 0.3968, 0.0785], ["O", 0.1475, 0.4791, 0.789], ["O", 0.696, 0.0793, 0.5813], ["Ti", 0.8036, 0.2044, 0.2458], ["Al", 0.1282, 0.7742, 0.6345], ["O", 0.5631, 0.6769, 0.3172], ["O", 0.1935, 0.1747, 0.5164], ["O", 0.7471, 0.7884, 0.9766], ["Ti", 0.9785, 0.4665, 0.7872], ["O", 0.6906, 0.1913, 0.3821], ["Al", 0.4377, 0.1066, 0.1677], ["O", 0.9895, 0.0733, 0.6309], ["O", 0.7775, 0.0301, 0.2506], ["Al", 0.8496, 0.7212, 0.6425], ["O", 0.9377, 0.9173, 0.1072], ["O", 0.4428, 0.3333, 0.3663], ["O", 0.3082, 0.019, 0.198], ["Ti", 0.2808, 0.5647, 0.8022], ["Al", 0.8373, 0.0161, 0.6412], ["Al", 0.9145, 0.6179, 0.3048], ["Al", 0.7152, 0.8303, 0.8248], ["O", 0.6153, 0.8859, 0.4381], ["O", 0.3441, 0.5813, 0.3886], ["O", 0.7061, 0.693, 0.7452], ["Ti", 0.5972, 0.3299, 0.4088], ["O", 0.9088, 0.5023, 0.4075], ["Al", 0.6165, 0.6374, 0.4581], ["Ti", 0.9991, 0.2048, 0.7437], ["O", 0.1578, 0.3533, 0.2892], ["O", 0.7004, 0.5242, 0.0106], ["O", 0.9795, 0.1017, 0.8969], ["O", 0.9234, 0.4147, 0.1135], ["O", 0.988, 0.7707, 0.5504], ["O", 0.8992, 0.5615, 0.6681], ["O", 0.0208, 0.7214, 0.0258], ["O", 0.3891, 0.2535, 0.1491], ["Ti", 0.5614, 0.6103, 0.73], ["Al", 0.0284, 0.7763, 0.177], ["O", 0.2585, 0.4278, 0.5141], ["O", 0.7074, 0.3382, 0.2155], ["O", 0.3908, 0.8135, 0.2817], ["O", 0.5775, 0.2309, 0.7772], ["O", 0.1893, 0.9129, 0.6108], ["Ti", 0.3025, 0.4155, 0.3431], ["O", 0.2391, 0.6591, 0.6363], ["Al", 0.3882, 0.6796, 0.9883], ["Ti", 0.4086, 0.6377, 0.2373], ["O", 0.3993, 0.8573, 0.0203], ["O", 0.9391, 0.2512, 0.3071], ["Ti", 0.0468, 0.303, 0.1824], ["O", 0.6084, 0.4594, 0.7353], ["O", 0.9187, 0.3176, 0.847], ["O", 0.6642, 0.8323, 0.1762], ["O", 0.3526, 0.479, 0.1923], ["Ti", 0.7028, 0.0244, 0.4228], ["O", 0.5138, 0.6511, 0.0945], ["O", 0.8881, 0.1845, 0.0885], ["Al", 0.6918, 0.2234, 0.6579], ["O", 0.8103, 0.1427, 0.7539], ["Ti", 0.4652, 0.9654, 0.9144], ["O", 0.2946, 0.6951, 0.1254], ["O", 0.3567, 0.0427, 0.8302], ["O", 0.5666, 0.2918, 0.5639], ["O", 0.5846, 0.9151, 0.8242], ["O", 0.6584, 0.4807, 0.4423], ["Ti", 0.2019, 0.3022, 0.6088], ["Al", 0.1624, 0.0162, 0.2652], ["Ti", 0.1103, 0.7904, 0.9082], ["Al", 0.5487, 0.2295, 0.9328], ["O", 0.1619, 0.1999, 0.7735], ["Al", 0.9673, 0.873, 0.4312], ["O", 0.9362, 0.7795, 0.3115], ["O", 0.0835, 0.9849, 0.401], ["O", 0.3542, 0.2693, 0.6824], ["O", 0.395, 0.2828, 0.9186], ["O", 0.7604, 0.6669, 0.5165], ["Ti", 0.8153, 0.4828, 0.5349], ["Al", 0.4915, 0.3532, 0.6957], ["O", 0.1387, 0.9432, 0.9693], ["O", 0.6942, 0.2807, 0.9812], ["Ti", 0.8213, 0.1734, 0.9292], ["O", 0.8214, 0.6262, 0.1712], ["O", 0.3367, 0.5145, 0.954]]}, "structure_after_r2scan": {"lattice_angstrom": [[10.972, -0.049, 0.658], [-0.049, 11.135, -0.09], [0.658, -0.09, 11.183]], "sites_fractional": [["O", 0.047, 0.7679, 0.7923], ["Ti", 0.7904, 0.9497, 0.1069], ["O", 0.5452, 0.0458, 0.2286], ["O", 0.4631, 0.6774, 0.8403], ["O", 0.2407, 0.7216, 0.9045], ["Ti", 0.6736, 0.6603, 0.0986], ["Ti", 0.0323, 0.0498, 0.0153], ["Ti", 0.5492, 0.895, 0.281], ["Ti", 0.3154, 0.3878, 0.0579], ["O", 0.8586, 0.9286, 0.4965], ["Al", 0.3535, 0.5841, 0.5575], ["O", 0.078, 0.1123, 0.1501], ["O", 0.1587, 0.3587, 0.1033], ["O", 0.9154, 0.559, 0.9254], ["O", 0.8397, 0.8735, 0.7268], ["O", 0.4988, 0.0884, 0.9907], ["Al", 0.9371, 0.5634, 0.0824], ["O", 0.509, 0.6526, 0.5486], ["O", 0.0473, 0.3463, 0.6421], ["O", 0.0368, 0.5556, 0.2175], ["Al", 0.3093, 0.87, 0.1584], ["Al", 0.1324, 0.0443, 0.5402], ["Al", 0.3049, 0.1925, 0.8031], ["O", 0.8055, 0.3156, 0.5941], ["O", 0.7401, 0.985, 0.9538], ["O", 0.1479, 0.8751, 0.1849], ["O", 0.402, 0.5078, 0.6995], ["Al", 0.7443, 0.3737, 0.0929], ["O", 0.1369, 0.4942, 0.8048], ["O", 0.7035, 0.0665, 0.5983], ["Ti", 0.8128, 0.1815, 0.257], ["Al", 0.1313, 0.7827, 0.6479], ["O", 0.5728, 0.6601, 0.2924], ["O", 0.2153, 0.1768, 0.509], ["O", 0.7269, 0.7409, 0.9637], ["Ti", 0.9631, 0.4856, 0.7908], ["O", 0.7002, 0.1658, 0.3969], ["Al", 0.4419, 0.1215, 0.1471], ["O", 0.9888, 0.0863, 0.6243], ["O", 0.8099, 0.0033, 0.2763], ["Al", 0.8491, 0.7227, 0.6292], ["O", 0.942, 0.9044, 0.0451], ["O", 0.4471, 0.3221, 0.3638], ["O", 0.3076, 0.0372, 0.1949], ["Ti", 0.2703, 0.5802, 0.8088], ["Al", 0.8438, 0.0098, 0.6499], ["Al", 0.8937, 0.619, 0.3309], ["Al", 0.715, 0.8323, 0.8373], ["O", 0.6011, 0.9004, 0.4287], ["O", 0.3432, 0.5946, 0.3965], ["O", 0.6991, 0.7119, 0.717], ["Ti", 0.6015, 0.3139, 0.4003], ["O", 0.9081, 0.4783, 0.4051], ["Al", 0.6282, 0.6262, 0.4297], ["Ti", 0.987, 0.2222, 0.7394], ["O", 0.1627, 0.37, 0.3346], ["O", 0.6748, 0.5044, 0.0606], ["O", 0.965, 0.1302, 0.8952], ["O", 0.9014, 0.4052, 0.1141], ["O", 0.0046, 0.7604, 0.5592], ["O", 0.8859, 0.5622, 0.6608], ["O", 0.0385, 0.6945, 0.056], ["O", 0.4449, 0.2763, 0.1082], ["Ti", 0.5577, 0.6269, 0.7083], ["Al", 0.1053, 0.7145, 0.1917], ["O", 0.2803, 0.4381, 0.5306], ["O", 0.698, 0.3025, 0.2327], ["O", 0.3983, 0.8259, 0.2739], ["O", 0.5724, 0.2671, 0.7885], ["O", 0.1867, 0.9185, 0.5986], ["Ti", 0.3123, 0.4219, 0.3589], ["O", 0.247, 0.6706, 0.6527], ["Al", 0.3779, 0.6885, 0.9895], ["Ti", 0.4119, 0.6428, 0.24], ["O", 0.3895, 0.8572, 0.0141], ["O", 0.9426, 0.2545, 0.3006], ["Ti", 0.0377, 0.3844, 0.2378], ["O", 0.6301, 0.4805, 0.6785], ["O", 0.901, 0.3395, 0.8369], ["O", 0.6739, 0.8405, 0.1709], ["O", 0.3605, 0.483, 0.2008], ["Ti", 0.7247, 0.0048, 0.4407], ["O", 0.4986, 0.6653, 0.0862], ["O", 0.8377, 0.1221, 0.0931], ["Al", 0.686, 0.2163, 0.6629], ["O", 0.7992, 0.1432, 0.7608], ["Ti", 0.4499, 0.9643, 0.8913], ["O", 0.2726, 0.6967, 0.1511], ["O", 0.3623, 0.0493, 0.8009], ["O", 0.5761, 0.2795, 0.5634], ["O", 0.583, 0.9107, 0.8098], ["O", 0.659, 0.4672, 0.433], ["Ti", 0.2129, 0.3006, 0.6094], ["Al", 0.1472, 0.0231, 0.246], ["Ti", 0.0905, 0.8017, 0.9333], ["Al", 0.5211, 0.2445, 0.9476], ["O", 0.155, 0.206, 0.7623], ["Al", 0.9956, 0.8574, 0.4351], ["O", 0.9948, 0.7484, 0.3225], ["O", 0.0908, 0.9876, 0.3965], ["O", 0.3599, 0.2828, 0.6822], ["O", 0.3572, 0.2804, 0.9208], ["O", 0.7793, 0.6682, 0.4694], ["Ti", 0.8041, 0.4638, 0.5462], ["Al", 0.4993, 0.3682, 0.6869], ["O", 0.1506, 0.9603, 0.9381], ["O", 0.6833, 0.2633, 0.9903], ["Ti", 0.7911, 0.1417, 0.9283], ["O", 0.8188, 0.6318, 0.1934], ["O", 0.3275, 0.5242, 0.9634]]}, "run_times": ["r²SCAN and HSE06 on the channel's crystal in our DFT code (8 atoms): 40 s on 16 vCPUs (AMD EPYC).", "melt, quench and vibrations of the glass with PET-MAD, 6 runs (110 atoms): 818 to 1,363 s each on 4 vCPUs (Intel Xeon).", "r²SCAN relaxation of the glass in our DFT code, 6 runs (110 atoms): 114 to 442 s each on 16 vCPUs (AMD EPYC, Intel Xeon).", "levels of the glass in our DFT code, once with HSE06 and twice with dielectric-dependent PBE0, 6 runs (110 atoms): 258 to 387 s each on 16 vCPUs (AMD EPYC, Intel Xeon).", "melt and quench of the insulator on the channel with PET-MAD, 10 runs (236 atoms): 1,101 to 1,605 s each on 16 vCPUs (AMD EPYC).", "r²SCAN relaxation of the stack in our DFT code, 10 runs (236 atoms): 175 to 924 s each on 16 vCPUs (AMD EPYC, Intel Xeon)."]}